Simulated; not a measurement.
{"formula": "Tl2GeCl4", "space_group": "I4/mmm", "property": "electric field gradients and quadrupole couplings", "method": {"name": "r²SCAN+rVV10", "program": "dft", "known_error": "In our tests on 74 crystals, 83 quadrupole couplings of various elements lay typically 10% from the measured ones, and within 25% four times in five, though small ones can be far off."}, "notes": ["The gradients are for atoms at rest. Vzz is the tensor's principal value of largest size. A coupling is the size of eQVzz/h, for the isotope's tabulated quadrupole moment Q (Stone, IAEA, INDC(NDS)-0833, 2021). A site's number counts its element's sites in the structure's order.", "Spin–orbit coupling is left out, which can move the gradients at and beside Tl. In our tests it moved some heavy elements' by next to nothing, and Bi's in Bi₂Se₃ by over half.", "We haven't compared a gradient at Tl with measurement, so the known error doesn't cover it.", "The remaining notes are on the crystal's structure and ground state.", "Without spin–orbit coupling, the gap in r²SCAN+rVV10 of a halide of Tl or Pb is typically about 10% too narrow."], "values": {"sites": {"Tl": {"Vzz_1e21_V_per_m2": -10.4, "asymmetry": 0.0}, "Ge": {"Vzz_1e21_V_per_m2": 0.73, "asymmetry": 0.0, "isotope": "73Ge", "quadrupole_coupling_size_MHz": 3.44, "highest_NQR_line_MHz": 0.573}, "Cl1": {"Vzz_1e21_V_per_m2": 11.2, "asymmetry": 0.13, "Vzz_axis": "at right angles to c (towards a neighbouring Ge)", "isotope": "35Cl", "quadrupole_coupling_size_MHz": 22.2, "highest_NQR_line_MHz": 11.1}, "Cl2": {"Vzz_1e21_V_per_m2": 7.24, "asymmetry": 0.0, "Vzz_axis": "along c (towards a neighbouring Ge)", "isotope": "35Cl", "quadrupole_coupling_size_MHz": 14.3, "highest_NQR_line_MHz": 7.15}}}, "structure": {"cell": {"a": 5.12, "c": 15.768}, "sites": [["Tl", "4e", 0, 0, 0.3583], ["Ge", "2a", 0, 0, 0], ["Cl", "4c", 0, 0.5, 0], ["Cl", "4e", 0, 0, 0.1673]], "relaxed_in": "r²SCAN+rVV10", "starting_structure": "a calculated one from the Open Quantum Materials Database"}, "ground_state": {"method": "r²SCAN+rVV10", "program": "dft", "energy_above_hull_meV_per_atom": 64, "magnetic_order": "none"}, "notes_on_the_results": {"notes": ["By Löwdin's projections, Cl1's p orbital along the axis of Vzz holds 1.63 electrons, and the two across it 1.87 each on average; Cl2's p orbital along the axis of Vzz holds 1.70 electrons, and the two across it 1.88 each on average. These counts move charge from anions to cations, so they compare only between sites with like neighbours, and to about 0.03 electron. In our tests such counts followed large changes of a gradient, but not always those of about 10%."]}, "run_times": {"this_property": ["r²SCAN+rVV10 single point with electric field gradients (7 atoms, 200 k-points): 17 s on 4 vCPUs (Intel Xeon).", "r²SCAN+rVV10 single point (7 atoms, 200 k-points): 21 s on 4 vCPUs (Intel Xeon).", "Together these used 2.5 vCPU-minutes."]}}